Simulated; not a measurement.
{"material": "monolayer TiS₃ on NiAl(110)", "family": "contacts to monolayer semiconductors", "design": {"channel": "TiS3", "contact": "NiAl", "face": null}, "system": "monolayer TiS₃ on NiAl(110)", "channel": "TiS₃", "contact": "NiAl", "contact_structure": "B2", "contact_face": "(110)", "method": "One unstrained sheet on a slab of the contact, relaxed in r²SCAN+rVV10 by our DFT code, with 0.1 eV of Gaussian smearing, from a structure that the learned potential PET-MAD had chosen and relaxed. The free sheet's HSE06 band edges, with spin–orbit shifts from r²SCAN in VASP, are placed by the electrostatic potential at the sheet's innermost atoms. The values are the cells' weighted mean.", "check_against_measurements": {"summary": "Against published spectra of 18 monolayers on clean conductors (such as those of Bruix et al.), hole barriers were 0.20 eV off (root mean square, and 0.64 at worst), and the change from one channel to another 0.13 eV off, while three monolayer transistors' electron barriers (Xing et al. and Liu et al.) were 0.16 to 0.63 eV under the calculated ones. The change from one contact to another is much less sure: in those spectra it was 0.23 eV off, no better than predicting no change (0.20), and in devices, mostly of thicker flakes that were calculated as one sheet, it was 0.34 eV off against 0.42, a gain that rests on one laboratory's series, with only 5 of 14 large calculated changes measured at half their size or more. One more measured contact gave no result, as its relaxation didn't settle. A later comparison, with one spectrum each of MoSSe, WSSe, PtTe₂, phosphorene, arsenene and PbI₂ (such as that of Sakano et al.), was worse: their hole barriers were 0.38 eV off (0.73 for phosphorene), and a change of channel 0.41 eV, against 0.73 for predicting none. Beyond those, only the dichalcogenides of Mo and W, PtSe₂, InSe and GaSe were compared. The other properties, the metallic compounds and most of the other contacts weren't.", "properties": {"electron barrier": {"bar": "missed, with an error of 0.23 eV in a change of contact in spectra, against 0.20 for predicting no change, though it met the bar in devices and, over all the spectra, for a change of channel", "least_change_taken_as_resolved": "0.45 eV"}, "hole barrier": {"bar": "missed, with an error of 0.23 eV in a change of contact in spectra, against 0.20 for predicting no change, though it met the bar in devices and, over all the spectra, for a change of channel", "least_change_taken_as_resolved": "0.45 eV"}}, "failed": {"a barrier's change between two contacts, against spectra": "an error in a change of 0.23 eV, against a bar of 0.40 and 0.20 for predicting no change, though it beat that against devices"}}, "limits": "This is an ideal, clean and static contact to an undoped sheet, unlike a metal that is evaporated straight onto one. The free sheet's edges are moved rigidly, which leaves out the contact's screening of the gap and the mixing of their states. Barriers read from transistors can be far lower. Only pure Fe, Co and Ni have spin, and no charge density wave is looked for, though a contact's free top layer can relax into one. The sheet can shift one thin slab's work function by up to about 0.3 eV.", "caution": "Some of these results are doubtful; see the notes after them.", "definitions": "The electron barrier is the sheet's conduction edge less the Fermi level, and the hole barrier the Fermi level less its valence edge. The spacing is between the two facing planes of atoms. The work of separation parts the two without letting either relax.", "free_sheet": {"structure": "ZrSe₃ type", "lattice_A": [3.401, 5.006], "ionisation_energy_eV": 5.817, "electron_affinity_eV": 4.702}, "values": {"electron_barrier_eV": 0.131, "hole_barrier_eV": 0.985, "work_function_of_slab_underside_eV": 4.881, "vacuum_level_change_on_adding_sheet_eV": -0.009, "rigid_work_of_separation_J_per_m2": 0.833, "spacing_between_outer_planes_A": 2.509}, "cells": [{"contact_thickness": "5 planes", "contact_strains": [0.0116, -0.028], "area_A2": 34.05, "weight": 0.5, "values": {"electron_barrier_eV": 0.129, "hole_barrier_eV": 0.986, "work_function_of_slab_underside_eV": 4.875, "vacuum_level_change_on_adding_sheet_eV": -0.004, "rigid_work_of_separation_J_per_m2": 0.851, "spacing_between_outer_planes_A": 2.512}, "largest_force_eV_per_A": 0.022, "structure_from_learned_potential": {"cell_A": [[0.0, 5.006, 0.0], [-6.802, 0.0, 0.0], [0.0, 0.0, 30.513]], "symbols": ["Ti", "Ti", "S", "S", "S", "S", "S", "S", "Ti", "Ti", "S", "S", "S", "S", "S", "S", "Al", "Al", "Al", "Ni", "Ni", "Ni", "Al", "Al", "Al", "Ni", "Ni", "Ni", "Al", "Al", "Al", "Ni", "Ni", "Ni", "Al", "Al", "Al", "Ni", "Ni", "Ni", "Al", "Al", "Al", "Ni", "Ni", "Ni"], "positions_A": [[-3.943, 0.842, 22.027], [-2.241, 3.343, 19.366], [-3.932, 2.143, 18.027], [-2.244, 1.847, 23.513], [-4.056, 4.135, 17.51], [-2.246, 4.816, 23.509], [-3.932, 3.373, 21.111], [-2.244, 0.837, 20.223], [-0.545, 0.823, 22.025], [1.16, 3.34, 19.367], [-0.434, 2.538, 17.525], [1.151, 1.847, 23.512], [-0.552, 4.535, 18.025], [1.159, 4.816, 23.509], [-0.552, 3.302, 21.11], [1.159, 0.838, 20.242], [-2.265, 3.336, 15.131], [0.0, -0.027, 15.251], [-4.535, 1.694, 15.244], [-2.267, 0.835, 15.09], [-0.033, 2.438, 15.292], [-4.499, 4.231, 15.286], [-3.401, 0.0, 13.203], [-1.134, 1.669, 13.203], [-5.668, 3.337, 13.203], [-3.401, 2.503, 13.164], [-1.134, 4.172, 13.164], [-5.668, 0.834, 13.164], [-4.535, 1.669, 11.144], [-2.267, 3.337, 11.144], [0.0, 0.0, 11.144], [-4.535, 4.172, 11.146], [-2.267, 0.834, 11.146], [0.0, 2.503, 11.146], [-5.668, 3.337, 9.094], [-3.401, 0.0, 9.094], [-1.134, 1.669, 9.094], [-5.668, 0.834, 9.141], [-3.401, 2.503, 9.141], [-1.134, 4.172, 9.141], [0.0, 0.0, 7.0], [-4.535, 1.669, 7.0], [-2.267, 3.337, 7.0], [0.0, 2.503, 7.149], [-4.535, 4.172, 7.149], [-2.267, 0.834, 7.149]]}, "structure_after_dft": {"cell_A": [[0.0, 5.006, 0.0], [-6.802, 0.0, 0.0], [0.0, 0.0, 30.513]], "symbols": ["Ti", "Ti", "S", "S", "S", "S", "S", "S", "Ti", "Ti", "S", "S", "S", "S", "S", "S", "Al", "Al", "Al", "Ni", "Ni", "Ni", "Al", "Al", "Al", "Ni", "Ni", "Ni", "Al", "Al", "Al", "Ni", "Ni", "Ni", "Al", "Al", "Al", "Ni", "Ni", "Ni", "Al", "Al", "Al", "Ni", "Ni", "Ni"], "positions_A": [[-3.948, 0.845, 21.973], [-2.249, 3.335, 19.303], [-3.929, 2.161, 17.959], [-2.246, 1.852, 23.467], [-4.083, 4.17, 17.508], [-2.251, 4.821, 23.467], [-3.937, 3.357, 21.07], [-2.249, 0.833, 20.177], [-0.55, 0.822, 21.973], [1.151, 3.336, 19.329], [-0.421, 2.5, 17.516], [1.154, 1.852, 23.466], [-0.571, 4.509, 17.959], [1.151, 4.821, 23.466], [-0.562, 3.315, 21.071], [1.152, 0.833, 20.195], [-2.266, 3.336, 15.141], [-0.005, -0.029, 15.271], [-4.528, 1.696, 15.267], [-2.266, 0.834, 15.084], [-0.028, 2.439, 15.291], [-4.503, 4.233, 15.289], [-3.401, 0.0, 13.205], [-1.134, 1.669, 13.205], [-5.668, 3.337, 13.205], [-3.401, 2.503, 13.202], [-1.134, 4.172, 13.202], [-5.668, 0.834, 13.202], [-4.535, 1.669, 11.177], [-2.267, 3.337, 11.177], [0.0, 0.0, 11.177], [-4.535, 4.172, 11.16], [-2.267, 0.834, 11.16], [0.0, 2.503, 11.16], [-5.668, 3.337, 9.141], [-3.401, 0.0, 9.141], [-1.134, 1.669, 9.141], [-5.668, 0.834, 9.152], [-3.401, 2.503, 9.152], [-1.134, 4.172, 9.152], [0.0, 0.0, 7.014], [-4.535, 1.669, 7.014], [-2.267, 3.337, 7.014], [0.0, 2.503, 7.219], [-4.535, 4.172, 7.219], [-2.267, 0.834, 7.219]]}}, {"contact_thickness": "6 planes", "contact_strains": [0.0116, -0.028], "area_A2": 34.05, "weight": 0.5, "values": {"electron_barrier_eV": 0.132, "hole_barrier_eV": 0.983, "work_function_of_slab_underside_eV": 4.887, "vacuum_level_change_on_adding_sheet_eV": -0.015, "rigid_work_of_separation_J_per_m2": 0.815, "spacing_between_outer_planes_A": 2.505}, "largest_force_eV_per_A": 0.028, "structure_from_learned_potential": {"cell_A": [[0.0, 5.006, 0.0], [-6.802, 0.0, 0.0], [0.0, 0.0, 32.552]], "symbols": ["Ti", "Ti", "S", "S", "S", "S", "S", "S", "Ti", "Ti", "S", "S", "S", "S", "S", "S", "Al", "Al", "Al", "Ni", "Ni", "Ni", "Al", "Al", "Al", "Ni", "Ni", "Ni", "Al", "Al", "Al", "Ni", "Ni", "Ni", "Al", "Al", "Al", "Ni", "Ni", "Ni", "Al", "Al", "Al", "Ni", "Ni", "Ni", "Al", "Al", "Al", "Ni", "Ni", "Ni"], "positions_A": [[-9.62, 4.155, 24.065], [-7.917, 6.675, 21.406], [-9.509, 5.875, 19.562], [-7.924, 5.18, 25.551], [-9.632, 7.87, 20.065], [-7.915, 8.149, 25.55], [-9.628, 6.635, 23.15], [-7.917, 4.17, 22.281], [-6.216, 4.174, 24.066], [-4.516, 6.676, 21.407], [-6.205, 5.479, 20.065], [-4.517, 5.18, 25.552], [-6.333, 7.471, 19.551], [-4.519, 8.149, 25.549], [-6.207, 6.705, 23.151], [-4.518, 4.169, 22.263], [-2.268, 3.312, 17.288], [0.0, 0.026, 17.286], [-4.534, 1.668, 17.17], [-2.3, 0.772, 17.331], [0.033, 2.562, 17.326], [-4.535, 4.172, 17.129], [-3.401, 0.0, 15.244], [-1.134, 1.669, 15.244], [-5.668, 3.337, 15.244], [-3.401, 2.503, 15.202], [-1.134, 4.172, 15.202], [-5.668, 0.834, 15.202], [-4.535, 1.669, 13.178], [-2.267, 3.337, 13.178], [0.0, 0.0, 13.178], [-4.535, 4.172, 13.194], [-2.267, 0.834, 13.194], [0.0, 2.503, 13.194], [-5.668, 3.337, 11.152], [-3.401, 0.0, 11.152], [-1.134, 1.669, 11.152], [-5.668, 0.834, 11.135], [-3.401, 2.503, 11.135], [-1.134, 4.172, 11.135], [0.0, 0.0, 9.089], [-4.535, 1.669, 9.089], [-2.267, 3.337, 9.089], [0.0, 2.503, 9.144], [-4.535, 4.172, 9.144], [-2.267, 0.834, 9.144], [-1.134, 1.669, 7.0], [-5.668, 3.337, 7.0], [-3.401, 0.0, 7.0], [-1.134, 4.172, 7.146], [-5.668, 0.834, 7.146], [-3.401, 2.503, 7.146]]}, "structure_after_dft": {"cell_A": [[0.0, 5.006, 0.0], [-6.802, 0.0, 0.0], [0.0, 0.0, 32.552]], "symbols": ["Ti", "Ti", "S", "S", "S", "S", "S", "S", "Ti", "Ti", "S", "S", "S", "S", "S", "S", "Al", "Al", "Al", "Ni", "Ni", "Ni", "Al", "Al", "Al", "Ni", "Ni", "Ni", "Al", "Al", "Al", "Ni", "Ni", "Ni", "Al", "Al", "Al", "Ni", "Ni", "Ni", "Al", "Al", "Al", "Ni", "Ni", "Ni", "Al", "Al", "Al", "Ni", "Ni", "Ni"], "positions_A": [[-9.624, 4.158, 23.999], [-7.922, 6.671, 21.354], [-9.493, 5.834, 19.543], [-7.919, 5.188, 25.492], [-9.644, 7.844, 19.983], [-7.923, 8.156, 25.491], [-9.635, 6.652, 23.097], [-7.922, 4.168, 22.221], [-6.219, 4.181, 23.999], [-4.52, 6.671, 21.329], [-6.201, 5.496, 19.983], [-4.518, 5.188, 25.493], [-6.355, 7.506, 19.537], [-4.523, 8.156, 25.493], [-6.208, 6.692, 23.096], [-4.52, 4.168, 22.203], [-2.273, 3.309, 17.31], [0.008, 0.026, 17.307], [-4.533, 1.668, 17.179], [-2.292, 0.771, 17.314], [0.027, 2.563, 17.313], [-4.534, 4.172, 17.112], [-3.401, 0.0, 15.238], [-1.134, 1.669, 15.238], [-5.668, 3.337, 15.238], [-3.401, 2.503, 15.244], [-1.134, 4.172, 15.244], [-5.668, 0.834, 15.244], [-4.535, 1.669, 13.21], [-2.267, 3.337, 13.21], [0.0, 0.0, 13.21], [-4.535, 4.172, 13.207], [-2.267, 0.834, 13.207], [0.0, 2.503, 13.207], [-5.668, 3.337, 11.182], [-3.401, 0.0, 11.182], [-1.134, 1.669, 11.182], [-5.668, 0.834, 11.167], [-3.401, 2.503, 11.167], [-1.134, 4.172, 11.167], [0.0, 0.0, 9.144], [-4.535, 1.669, 9.144], [-2.267, 3.337, 9.144], [0.0, 2.503, 9.161], [-4.535, 4.172, 9.161], [-2.267, 0.834, 9.161], [-1.134, 1.669, 7.02], [-5.668, 3.337, 7.02], [-3.401, 0.0, 7.02], [-1.134, 4.172, 7.222], [-5.668, 0.834, 7.222], [-3.401, 2.503, 7.222]]}}], "notes_on_the_results": {"notes": ["in the slab's own method the sheet's conduction edge lies at −0.24 eV from the Fermi level, so with 0.1 eV of smearing electrons enter that band and hold the Fermi level there; the electron barrier uses HSE06's edge with its spin–orbit shift, which lies at +0.37 eV from that one", "some of the sheet's atoms lie about a bond's length from the contact's, so mixed states may lie in its gap"]}, "run_times": ["starting structure from the learned potential PET-MAD, 2 runs (46 to 52 atoms): 50 to 51 s each on 16 vCPUs (AMD EPYC).", "r²SCAN+rVV10 relaxation in our DFT code, 2 runs (46 to 52 atoms): 120 to 251 s each on 16 vCPUs (AMD EPYC, Intel Xeon).", "r²SCAN+rVV10 single point in our DFT code, 2 runs (46 to 52 atoms): 108 to 135 s each on 16 vCPUs (AMD EPYC).", "r²SCAN+rVV10 single points on the whole and its two parts in our DFT code, 2 runs (46 to 52 atoms): 86 to 283 s each on 16 vCPUs (AMD EPYC, Intel Xeon)."]}